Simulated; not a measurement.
{"formula": "ScAsTe", "space_group": "Pnma", "property": "refractive index and optical absorption", "method": {"name": "r²SCAN by independent particles, moved to HSE06's gap, without excitons, local fields, phonons or spin–orbit coupling", "program": "dft", "known_error": "In our tests on 54 crystals with direct gaps over 1.2 eV, it missed the refractive index measured below the gap by 3% on average, while Abbe numbers were about a quarter too high, and absorption near the edge was often only half the measured."}, "notes": ["If p, d or f levels of Te form a band edge, spin–orbit coupling mixes them, which can shrink the spread between polarisations.", "Coordinates of k are in the reciprocal axes of the conventional cell."], "caution": "The crystal's structure or ground state is in some doubt; see the notes after the results.", "values": {"refractive_index_at_long_wavelengths": 4.84, "electronic_permittivity": 23.4, "refractive_index_at_589_nm": 4.71, "refractive_index_at_589_nm_by_polarisation": {"along a": 5.01, "along b": 4.4, "along c": 4.92}, "birefringence_at_long_wavelengths": 0.813, "birefringence_at_589_nm": 0.61, "abbe_number": null, "onset_of_direct_absorption_at_1_per_μm_eV": 0.61, "onset_above_band_gap_eV": 0.1, "onset_of_direct_absorption_at_10_per_μm_eV": 1.13, "direct_absorption_at_589_nm_per_μm": 47, "efficiency_of_an_ideal_solar_cell_0.5_μm_thick_by_direct_absorption_percent": 13.9}, "structure": {"cell": {"a": 7.244, "b": 3.924, "c": 9.496}, "sites": [["Sc", "4c", 0.2366, 0.25, 0.1586], ["As", "4c", 0.1012, 0.25, 0.4589], ["Te", "4c", 0.0787, 0.25, 0.8505]], "relaxed_in": "r²SCAN", "starting_structure": "a calculated one from the Alexandria database"}, "ground_state": {"method": "r²SCAN", "program": "dft", "energy_above_hull_meV_per_atom": 53, "magnetic_order": "none"}, "notes_on_the_results": {"notes": ["Every transition is moved up by 0.21 eV, which makes the least direct gap 0.57 eV, as in HSE06. The band gap in HSE06 is 0.51 eV, and without phonons nothing is absorbed between the two.", "The transition across r²SCAN's least direct gap, at the zone-boundary point k = (0.5, 0, 0.5), is allowed: its Kane energy 2|p|²/m is 1.08 eV, as a mean over polarisations (1.3 along a, 0.00 along b and 2.0 along c). Several states lie at each end, and the Kane energy is summed over those at one end.", "Some polarisation reaches 1 per μm at 0.58 eV, and at 0.83 eV all of them do, a spread of 0.25 eV. By axis, it is first reached at 0.60 eV along a, 0.83 eV along b and 0.58 eV along c.", "Up to 8 eV, the mean ε₂, smoothed, has a peak of 24 at 2.6 eV.", "Light of 589 nm lies above the direct gap, so the index there is the real part of a complex one, which we haven't tested and which can change fast with the wavelength. The mean index doesn't rise from 656 nm to 486, where it is 4.99 and 4.55, so it has no Abbe number.", "Sunlight (AM1.5G) offers 66.6 mA/cm² above the band gap of 0.51 eV, of which a film 500 nm thick on a mirror, with no reflection at its front, absorbs 61.4 by direct transitions. With only the radiative loss of a perfect absorber with that gap, a film's efficiency would be 13.9%.", "The onsets share the error of HSE06's gap. In our tests on 27 semiconductors to which it gave under 1 eV, HSE06 missed the measured gap by 0.2 eV on average.", "The remaining notes are on the crystal's structure and ground state.", "In r²SCAN, a gap as narrow as this crystal's is often half the real one, or less."]}, "run_times": {"this_property": ["HSE06 single point with band energies (12 atoms, 72 k-points, bands at 7 k-points): 50 s on 16 vCPUs (AMD EPYC).", "r²SCAN single point with independent-particle optics, 2 runs (12 atoms, 120 k-points): 27 s (1 k-point for the optics, 36 empty bands) and 14 min (71 empty bands) on 4 vCPUs (AMD EPYC).", "Together these used 71 vCPU-minutes."]}}